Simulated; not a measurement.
{"formula": "La2MgCu4Si3", "space_group": "P-4m2", "property": "plasma frequency and Fermi velocity", "method": {"name": "r²SCAN", "program": "The DFT code and BoltzTraP2 26.3.1", "known_error": "In our tests on 28 metals, its plasma frequencies missed the measured ones by 13% in the median and were mostly too high, most of all in the magnets Fe and FeSn, at 1.7 and 2.6 times the measured."}, "notes": ["BoltzTraP2 interpolated the bands from 288 irreducible k-points. The sums over the Fermi surface are at 300 K, without spin–orbit coupling. The plasma frequency is Drude's, unscreened. All electrons are taken to have one mean free path λ, which isn't calculated. Correlations that make electrons heavier are left out."], "values": {"plasma_frequency_eV": 4.1, "rms_fermi_velocity_1e5_m_per_s": 5.36, "resistivity_times_mean_free_path_1e-16_ohm_m2": 16.7, "lowest_plasma_frequency_eV": 3.57, "highest_plasma_frequency_eV": 4.35, "resistivity_times_mean_free_path_along_best_axis_1e-16_ohm_m2": 14.4, "resistivity_times_mean_free_path_along_worst_axis_1e-16_ohm_m2": 24.8}, "structure": {"cell": {"a": 4.181, "c": 10.187}, "sites": [["La", "2g", 0, 0.5, 0.2661], ["Mg", "1a", 0, 0, 0], ["Cu", "1c", 0.5, 0.5, 0.5], ["Cu", "1d", 0, 0, 0.5], ["Cu", "2g", 0, 0.5, 0.8594], ["Si", "1b", 0.5, 0.5, 0], ["Si", "2g", 0, 0.5, 0.6254]], "relaxed_in": "r²SCAN", "starting_structure": "a calculated one from the Alexandria database"}, "ground_state": {"method": "r²SCAN", "program": "dft", "energy_above_hull_meV_per_atom": 42, "magnetic_order": "none"}, "notes_on_the_results": {"notes": ["The plasma frequency is 4.35 eV in the ab plane and 3.57 along c, with a root mean square of 4.10. On their own k-mesh, these sums have 0.40 states per eV and atom at the Fermi level.", "The resistivity times λ is 14.4 × 10⁻¹⁶ Ω m² in the ab plane and 24.8 along c, with a harmonic mean of 16.7."]}, "run_times": {"this_property": ["r²SCAN single point with band energies (10 atoms, 256 k-points, bands at 50 k-points): 22 s on 4 vCPUs (AMD EPYC).", "r²SCAN single point with band energies, 4 runs (10 atoms, 256 k-points): from 12 s (bands at 288 k-points) to 23 s (bands at 320 k-points) on 16 vCPUs (AMD EPYC), summing to 70 s.", "BoltzTraP2, band interpolation and Boltzmann transport, 3 runs (10 atoms, 5 bands): from 3 s (50 irreducible k-points) to 6 s (288 irreducible k-points) on 4 vCPUs (AMD EPYC), summing to 13 s.", "Together these used 21 vCPU-minutes."]}}